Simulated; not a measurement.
{"formula": "SrAg6Sb2", "space_group": "P4/mmm", "property": "plasma frequency and Fermi velocity", "method": {"name": "r²SCAN", "program": "The DFT code and BoltzTraP2 26.3.1", "known_error": "In our tests on 28 metals, its plasma frequencies missed the measured ones by 13% in the median and were mostly too high, most of all in the magnets Fe and FeSn, at 1.7 and 2.6 times the measured."}, "notes": ["BoltzTraP2 interpolated the bands from 660 irreducible k-points. The sums over the Fermi surface are at 300 K, without spin–orbit coupling. The plasma frequency is Drude's, unscreened. All electrons are taken to have one mean free path λ, which isn't calculated. Correlations that make electrons heavier are left out."], "values": {"plasma_frequency_eV": 5.07, "rms_fermi_velocity_1e5_m_per_s": 8.9, "resistivity_times_mean_free_path_1e-16_ohm_m2": 18.1, "lowest_plasma_frequency_eV": 4.59, "highest_plasma_frequency_eV": 5.93, "resistivity_times_mean_free_path_along_best_axis_1e-16_ohm_m2": 14.8, "resistivity_times_mean_free_path_along_worst_axis_1e-16_ohm_m2": 20.5}, "structure": {"cell": {"a": 4.54, "c": 9.862}, "sites": [["Sr", "1a", 0, 0, 0], ["Ag", "1b", 0, 0, 0.5], ["Ag", "1d", 0.5, 0.5, 0.5], ["Ag", "4i", 0, 0.5, 0.3253], ["Sb", "2h", 0.5, 0.5, 0.1583]], "relaxed_in": "r²SCAN", "starting_structure": "a calculated one from the Alexandria database"}, "ground_state": {"method": "r²SCAN", "program": "dft", "energy_above_hull_meV_per_atom": 57, "magnetic_order": "none"}, "notes_on_the_results": {"notes": ["The plasma frequency is 4.59 eV in the ab plane and 5.93 along c, with a root mean square of 5.07. On their own k-mesh, these sums have 0.28 states per eV and atom at the Fermi level.", "The resistivity times λ is 20.5 × 10⁻¹⁶ Ω m² in the ab plane and 14.8 along c, with a harmonic mean of 18.1."]}, "run_times": {"this_property": ["r²SCAN single point with band energies (9 atoms, 216 k-points, bands at 50 k-points): 20 s on 4 vCPUs (AMD EPYC).", "r²SCAN single point with band energies, 6 runs (9 atoms, 216 k-points): from 13 s (bands at 108 k-points) to 25 s (bands at 320 k-points) on 16 vCPUs (AMD EPYC), summing to 2.0 min.", "BoltzTraP2, band interpolation and Boltzmann transport, 4 runs (9 atoms): from 11 s (6 bands, 50 irreducible k-points) to 12 s (6 bands, 660 irreducible k-points) on 4 vCPUs (AMD EPYC), summing to 46 s.", "Together these used 36 vCPU-minutes."]}}